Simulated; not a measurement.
{"formula": "La0.75Mg0.25CoGe", "space_group": "P4/nmm", "property": "random alloy", "of": {"alloy": "La1-xMgxCoGe", "x": 0.25}, "method": {"name": "r²SCAN on a special quasirandom cell of 48 atoms, at 0 K and without the entropy of mixing", "program": "The DFT code, and icet 4.0 for the arrangement", "known_error": "We have no test on such alloys, and in our tests on eight alloys of two metals, the mixing energy missed the measured or fitted one by 17 meV per atom on average, and by 48 in Cu–Au."}, "notes": ["The cell's spins were started in the antiferromagnetic order that was found for LaCoGe. No other start was tried, so a lower state may exist, and a real alloy's spins may be disordered. The mixing energy is taken from each end member's own lowest state, which for MgCoGe is antiferromagnetic.", "In our tests on metals, r²SCAN made strong magnets' moments 14% too large on average, and gave moments to many that have no magnetic order, which can also shift a mixing energy.", "The cell holds only 4 Mg atoms, so it is a rough stand-in for a random alloy.", "The distances are means over each shared site's 10 nearest atoms.", "r²SCAN puts the magnetic metals Cr, Fe and Co too low in energy beside many of their compounds, so one that has been made can seem unstable, most of all where that element is among its competing phases. In our tests, the formation energies of CoSb, Co₂P, Zr₂Co, HfCo₂, FeGe, FeSi and Cr₃Si lay about 0.1 to 0.2 eV per atom above measured ones, but those of Pt's alloys with Cr or Fe (CrPt₃, FePt, FePt₃ and Fe₃Pt) lay about as far below."], "structure": {"origin_choice": 2, "cell": {"a": 4.227, "c": 6.7}, "sites": [[{"La": 0.75, "Mg": 0.25}, "2c", 0.25, 0.25, 0.3051], ["Co", "2a", 0.75, 0.25, 0], ["Ge", "2c", 0.25, 0.25, 0.8194]], "relaxed_in": "r²SCAN", "starting_structure": "one between the relaxed LaCoGe and MgCoGe, both begun in the structure of LaCoGe, which is a measured one from the Crystallography Open Database"}, "values": {"mixing_energy_meV_per_atom": 28.5, "interaction_parameter_eV_per_shared_site": 0.456, "formation_energy_eV_per_atom": -0.472, "net_spin_moment_μB_per_atom": null, "mean_sizes_of_spin_moments_in_atomic_spheres_μB": {"Co": 1.29}, "density_g_per_cm3": 6.71, "volume_Å3_per_atom": 19.95, "volume_above_vegards_law_percent": 2.1, "mean_nearest_neighbour_distances_Å": {"La–Co": 3.01, "La–Ge": 3.2, "Mg–Co": 2.74, "Mg–Ge": 3.14}}, "ground_state": {"method": "r²SCAN", "program": "dft", "energy_above_hull_meV_per_atom": 108}, "notes_on_the_results": {"notes": ["Among measured and predicted phases the hull is of LaCo2Ge2 (I4/mmm), La2MgGe2 (P4/mbm) and Co, and lies 80 meV per atom below the end members in this structure, from which the mixing energy is taken.", "The mixing energy takes the end members on the cell's own k-points, and would be 28.6 meV per atom with them on their usual meshes. In our tests on small cells of metals, the k-points left errors of up to 4 meV per atom in the mixing energy.", "The cell's net moment of 0.01 μB per atom doesn't count as a value, since it depends on how this one arrangement shares the atoms between the two directions of spin.", "The structure is the supercell's average, in LaCoGe's symmetry, and the atoms lie up to 0.27 Å from its sites. A learned potential took the relaxation's first steps, and DFT finished it.", "The formation energy is relative to double hcp La, hcp Mg, ferromagnetic fcc Co (lower in r²SCAN than its usual form) and diamond Ge."]}, "run_times": {"this_property": ["r²SCAN single point, 12 runs: from 7 s (6 atoms, 384 k-points, light settings) to 15 s (12 atoms, 196 k-points, spin-polarised, light settings) on 4 vCPUs (AMD EPYC), summing to 2.1 min.", "r²SCAN single point, 12 runs (spin-polarised): from 9 s (12 atoms, 200 k-points, light settings) to 66 s (24 atoms, 256 k-points) on 16 vCPUs (AMD EPYC), summing to 5.2 min.", "r²SCAN relaxation, 7 runs (spin-polarised): from 14 s (6 atoms, 294 k-points, 8 steps) to 66 s (24 atoms, 100 k-points, 5 steps) on 16 vCPUs (AMD EPYC), summing to 3.1 min.", "r²SCAN relaxation (6 atoms, 128 k-points, spin-polarised, 5 steps): 9 s on 4 vCPUs (AMD EPYC).", "r²SCAN single point with band energies (24 atoms, 256 k-points, bands at 142 k-points, spin-polarised): 3.1 min on 16 vCPUs (AMD EPYC).", "The learned potential PET-OMat, first guess at the structure, which DFT may not use (6 atoms): 8 s on 4 vCPUs (Intel Xeon).", "r²SCAN single point, 12 runs: from 3 s (6 atoms, 512 k-points, light settings) to 46 s (12 atoms, 256 k-points, spin-polarised, light settings) on 4 vCPUs, summing to 3.0 min.", "r²SCAN single point, 7 runs (spin-polarised): from 7 s (12 atoms, 245 k-points, light settings) to 23 min (48 atoms, 120 k-points) on 16 vCPUs, summing to 27 min.", "r²SCAN relaxation, 4 runs (6 atoms): from 15 s (392 k-points, 4 steps) to 24 s (384 k-points, 6 steps) on 4 vCPUs (Intel Xeon), summing to 80 s.", "r²SCAN relaxation (48 atoms, 60 k-points, spin-polarised, 7 steps): 9.5 min on 16 vCPUs (AMD EPYC).", "r²SCAN single point with band energies (6 atoms, 968 k-points, bands at 233 k-points, spin-polarised): 23 s on 16 vCPUs (Intel Xeon).", "The learned potential PET-OMat, relaxations of the shaken end members, with the choice of their supercell (48 atoms): 35 s on 4 vCPUs (AMD EPYC).", "icet and the learned potential PET-OMat, search for a special quasirandom structure, and its relaxation to start DFT from (48 atoms): 86 s on 4 vCPUs (AMD EPYC).", "r²SCAN relaxation, with its SCF unconverged (48 atoms, 60 k-points, spin-polarised, 3 steps): 2.3 h on 16 vCPUs (AMD EPYC).", "r²SCAN relaxation, unconverged (48 atoms, 60 k-points, spin-polarised, 6 steps): 6.5 h on 32 vCPUs (Intel Xeon).", "Together these used 260 vCPU-hours.", "Its runs, timed or not, include those on its pure end members."]}}